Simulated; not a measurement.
{"formula": "ZrNbMoIr", "space_group": "F-43m", "property": "plasma frequency and Fermi velocity", "method": {"name": "r²SCAN", "program": "The DFT code and BoltzTraP2 26.3.1", "known_error": "In our tests on 28 metals, its plasma frequencies missed the measured ones by 13% in the median and were mostly too high, most of all in the magnets Fe and FeSn, at 1.7 and 2.6 times the measured."}, "notes": ["BoltzTraP2 interpolated the bands from 624 irreducible k-points. The sums over the Fermi surface are at 300 K, without spin–orbit coupling. The plasma frequency is Drude's, unscreened. All electrons are taken to have one mean free path λ, which isn't calculated. Correlations that make electrons heavier are left out."], "values": {"plasma_frequency_eV": 3.56, "rms_fermi_velocity_1e5_m_per_s": 5.38, "resistivity_times_mean_free_path_1e-16_ohm_m2": 22.6}, "structure": {"cell": {"a": 6.487}, "sites": [["Zr", "4a", 0, 0, 0], ["Nb", "4b", 0.5, 0.5, 0.5], ["Mo", "4c", 0.25, 0.25, 0.25], ["Ir", "4d", 0.75, 0.75, 0.75]], "relaxed_in": "r²SCAN", "starting_structure": "a calculated one from the Alexandria database"}, "ground_state": {"method": "r²SCAN", "program": "dft", "energy_above_hull_meV_per_atom": 62, "magnetic_order": "none"}, "notes_on_the_results": {"notes": ["On their own k-mesh, these sums have 0.29 states per eV and atom at the Fermi level.", "The remaining notes are on the crystal's structure and ground state.", "Spin–orbit coupling takes the ground state's density of states at the Fermi level from 0.32 to 0.26 per eV per atom."]}, "run_times": {"this_property": ["r²SCAN single point with band energies, 7 runs (4 atoms, 9×9×9 k-mesh): from 7 s (bands at 47 k-points) to 23 s (bands at 320 k-points) on 4 vCPUs (Intel Xeon), summing to 1.8 min.", "BoltzTraP2, band interpolation and Boltzmann transport, 4 runs (4 atoms): from 6 s (3 bands, 47 irreducible k-points) to 13 s (4 bands, 624 irreducible k-points) on 4 vCPUs (AMD EPYC), summing to 35 s.", "Together these used 9.5 vCPU-minutes."]}}